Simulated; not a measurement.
{"formula": "La2Co3", "space_group": "Cmce", "property": "optical response and colour of a metal", "method": {"name": "r²SCAN", "program": "dft", "known_error": "In our tests on 21 metals, its reflectance near 633 nm missed the measured one by 4 percentage points in the median, but by 19 to 28 in copper, TiN and AuAl₂, and in an earlier test by 38 in VN."}, "notes": ["The spectrum is that of independent particles, without local fields or spin–orbit coupling. The free electrons' damping isn't calculated, but taken as 0.1 eV. The transitions between bands are smeared by 0.1 eV, and their lifetimes, which would smooth peaks and dips, are left out.", "A reflectance is a flat surface's at normal incidence, and the colour is that of its mirror reflection in daylight. They and ε are means over polarisations. The film is free-standing and has that mean ε, and the sunlight is AM1.5G. The sphere is far smaller than the wavelength, and a value for a range is a mean over photon energy.", "These are the figures of the magnetic order that is given, and can change much with that order. The plasma energy and colour can be far off if the moments are false. r²SCAN misplaces the f levels of La, so the transitions from or to them are unreliable.", "The lowest plasmon is taken as the first energy at which ε₁ rises through zero with an ε₂ under 2, or under 5 if that zero is sharp. The strongest peak of energy loss can lie far higher. Over 8 eV ε₁ often grazes zero, so the plasmon can be many eV wide, and another zero could have counted. Its energy hasn't been tested against measurement.", "The remaining notes are on the crystal's structure and ground state.", "r²SCAN puts the magnetic metals Cr, Fe and Co too low in energy beside many of their compounds, so one that has been made can seem unstable, most of all where that element is among its competing phases.", "r²SCAN can give a metal moments that are too large, or that the real one lacks, and can choose the wrong order."], "structure": {"cell": {"a": 4.804, "b": 10.465, "c": 7.947}, "sites": [["La", "8f", 0, 0.1569, 0.4118], ["Co", "4a", 0, 0, 0], ["Co", "8e", 0.25, 0.4317, 0.25]], "relaxed_in": "r²SCAN", "starting_structure": "a measured one from the Crystallography Open Database"}, "values": {"unscreened_plasma_energy_of_free_electrons_eV": 2.22, "least_unscreened_plasma_energy_over_polarisations_eV": 1.29, "polarisation_of_plasmon_and_onset": "along a", "lowest_plasmon_eV": 9.96, "interband_onset_eV": null, "reflectance_percent": {"450 nm": 57, "550 nm": 57, "633 nm": 58, "650 nm": 58}, "permittivity_at_633_nm": {"ε1": 2.2, "ε2": 28}, "interband_ε2": {"0.5 eV": 51, "0.75 eV": 42, "1 eV": 35, "1.25 eV": 30, "1.5 eV": 29, "2 eV": 28, "3 eV": 17, "5 eV": 6.5}, "colour_CIELAB": {"L*": 81, "a*": -1, "b*": 1, "C*": 1}, "sunlight_absorbed_by_an_opaque_piece_percent": 42, "daylight_through_a_10_nm_film_percent": 17, "width_of_hyperbolic_range_eV": 0.0, "absorption_of_a_small_sphere_in_water_um2_per_um3": {"400 to 700 nm": 12, "700 to 1350 nm": 4.1}, "mean_interband_ε2_from_800_to_2500_nm": 37}, "ground_state": {"method": "r²SCAN", "program": "dft", "energy_above_hull_meV_per_atom": 37, "magnetic_order": "antiferromagnetic"}, "notes_on_the_results": {"notes": ["The free electrons' plasma energy is 2.22 eV (2.6 along a, 1.3 along b and 2.5 along c). The plasmon is given for light polarised along a, where the crystal conducts best. That polarisation's ε₁ first rises through zero at 0.75 eV, but with an ε₂ of 45 that is too damped to count as a plasmon. The lowest zero that is sharp, or has little loss, is the plasmon at 9.96 eV.", "For light polarised along a, the ε₂ of the transitions between bands is already over 1 at 0.3 eV, the lowest energy that is looked at, so no onset is given. A clear window, in which it stays under 1 just above the plasmon, is looked for only where the plasmon lies under 5 eV.", "At 633 nm, depending on the polarisation, it reflects 60% along a, 56% along b and 58% along c, a contrast of 4 points.", "The absorption of a small sphere of it in water has no strong, clear peak between 0.5 and 5 eV, but rises to 81 μm² per μm³ by 5 eV. The sphere's plasmon needs ε₁ near −3.5 and a small ε₂.", "From 1.98 eV to 2.50 eV, ε₁ is negative for one polarisation and positive for another, and that is the widest of several such stretches. But to count as hyperbolic it has to be larger in size than ε₂ in both, and no such range is 0.05 eV wide. Within that stretch it comes nearest at 2.32 eV, where ε is −3.3 + 26i along a, 3.1 + 24i along b and −3.2 + 24i along c."]}, "run_times": {"this_property": ["r²SCAN single point with independent-particle optics (20 atoms, 240 k-points, 271 empty bands, spin-polarised): 3.3 h on 16 vCPUs (AMD EPYC)."]}}